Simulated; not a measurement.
{"material": "amorphous SiO₂/largely crystalline HfO₂ with an oxide layer of Mg, at 10.9×10¹⁴ cations/cm²", "family": "thinner and thicker dipole layers between amorphous silica and largely crystalline hafnia", "design": {"dopant": "Mg", "codopant": null, "share": 50, "cations": 12}, "added_cations_1e14_per_cm2": {"Mg": 10.88}, "method": "Learned potentials made this structure. NEP89 quenched the two films, and PET-MAD relaxed them, and then, with every mass set to 25 u, melted the middle of the stack at 5000 K, held it at 3200 K for 4.5 ps, cooled it to 1400 K in 9 ps and then to 100 K, and relaxed it. r²SCAN at 500 eV (PAW, Γ point, dipole correction) then relaxed it for up to 12 steps, towards 0.12 eV/Å. Atoms tagged 0 stayed where the potentials put them, and those tagged 2 moved as one body. The undoped stacks' and crystalline oxides' values were calculated beforehand in the DFT code, with the same PAW files. A threshold shift is the vacuum step of a blank, which is the same stack with a layer of HfO₂, less this stack's. The blank's layer has as many cations as this one. What HSE06 adds to the blank is taken from a blank with eight. No cell was tested for whether bonds still join the silica to the hafnia.", "check_against_measurements": "At this dose the method failed its check. With La, Al and Y, mean shifts from the blank were 0.37 V off, where predicting no shift gives 0.29, though the three came out in the measured order. From the stack with no layer, which wasn't the check's zero, they were 0.20 V off. The measured values were interpolated or scaled from other doses, and the other elements and quantities are unchecked at this one. Measured with Mg alone, in other stacks: −0.2 V (Ritzenthaler et al., ICICDT 2015) and −0.5 V (Sato et al., VLSI Symposium 2008), both at unknown doses.", "limits": "There is no silicon channel, gate metal or fixed charge, and the layer was put at the interface by hand. The potentials have no explicit long-range electrostatics. PET-MAD's energies favour large dipoles more than r²SCAN's do, so it probably exaggerates differences between layers. The slab's free faces can set its gap. The melt's height is fixed by an assumed volume for each oxide, which the added thickness mostly repeats.", "note": "This is one small glass. Its step scatters from glass to glass by 0.6 to 1.2 V, depending on the layer, so only the mean of many is a prediction. A state's shares are as the DFT code divides it among the atoms, and another division would give other shares.", "zero_of_the_shifts": "The blank only adds HfO₂ to HfO₂, which should shift nothing, yet its vacuum step lies 0.41 ± 0.05 V from that of the stack with no layer, for an unknown cause. So the zero of these shifts is unsure by about that much, and those from the blank were mostly more negative than the measured ones.", "threshold_shift_of_all_cells_V": {"mean": -0.498, "standard_error": 0.091, "cells": 128, "mean_from_the_stack_with_no_layer": -0.088}, "r2SCAN": {"vacuum_step_hafnia_less_silica_eV": -1.835, "slab_gap_eV": 3.798, "highest_filled_state_shares": {"O": 0.96, "Si": 0.04, "Hf": 0.0, "Mg": 0.01}, "lowest_empty_state_shares": {"O": 0.39, "Si": 0.0, "Hf": 0.61, "Mg": 0.0}, "threshold_shift_V": 0.383, "largest_force_left_eV_per_angstrom": 0.048, "dopants": {"Mg": {"effective_coordination_number": 4.3, "oxygen_bond_angstrom": 2.036, "share_of_its_oxygens_on_Si": 0.37, "share_of_its_oxygens_on_Hf": 0.69}}, "Si_O_Si_bridges": 41, "oxygens_on_one_Si": 14, "O_O_bonds": 0}, "structure_from_the_learned_potentials": {"cell_angstrom": [10.5, 10.5, 29.0], "elements": "O Si O Si O O Si Si O Si O Si O O O O Si O O O O Si Si O O O Si O O O O O Si O O O O Si O O O O Si O O Si Si Si O O O Si O O Si O O O O O O Si Si O O O O O Si Si Si Si O O O O O Hf O Hf O Hf O O O O Hf O O O Hf O O O Hf Hf O O O O O Hf O O O Hf O O O O O Hf Hf Hf Hf Hf Hf O O Hf O O O O Hf Hf O Hf O O Hf O Hf O O O O Hf Hf Hf O O O O O Mg Mg Mg Mg Mg Mg O O O Mg Mg O Mg O Mg O Mg O O Mg O O O", "tags": "110001111000001110101000011001101010100010010100000011001001111111111100121211121111221212211211111221221222122112122122212212122222111122121211111111111111111111111111", "positions_angstrom": [[3.501, 6.522, 15.278], [7.281, 3.598, 11.002], [5.775, 4.204, 5.691], [0.482, 7.724, 6.335], [7.397, 4.171, 7.701], [0.64, 2.585, 11.827], [5.656, 10.233, 11.297], [6.803, 9.45, 14.161], [6.21, 3.598, 12.165], [7.151, 4.893, 6.254], [1.87, 5.605, 8.57], [2.647, 4.184, 8.58], [4.549, 8.046, 6.592], [10.038, 4.964, 7.566], [6.882, 2.61, 9.776], [7.355, 5.083, 10.329], [6.527, 6.455, 9.936], [0.224, 9.252, 5.79], [7.684, 7.605, 9.762], [6.677, 8.81, 7.705], [5.271, 1.22, 11.803], [1.114, 0.074, 6.243], [10.056, 5.0, 5.935], [2.691, 8.866, 8.496], [0.391, 0.531, 7.611], [4.233, 4.883, 10.564], [1.764, 3.736, 11.574], [0.072, 7.45, 7.91], [1.223, 1.496, 5.462], [10.071, 5.976, 10.018], [10.431, 7.819, 11.957], [8.544, 4.627, 5.43], [2.958, 8.836, 10.12], [0.797, 4.043, 5.454], [2.943, 3.494, 12.661], [3.434, 2.932, 5.746], [6.81, 10.103, 10.094], [5.918, 7.465, 7.224], [4.088, 4.281, 7.845], [10.306, 6.548, 5.452], [6.664, 7.828, 17.632], [8.363, 1.619, 7.796], [0.286, 5.98, 8.591], [8.657, 2.769, 11.697], [2.669, 10.062, 6.296], [7.407, 4.241, 15.791], [9.507, 0.617, 8.418], [7.537, 9.067, 9.051], [5.611, 6.534, 8.516], [2.092, 7.518, 6.283], [8.942, 9.605, 8.523], [4.738, 3.371, 6.648], [10.074, 0.171, 12.07], [9.864, 1.35, 9.803], [7.131, 2.637, 8.186], [1.788, 3.089, 7.708], [9.198, 5.694, 12.628], [5.706, 2.26, 7.419], [6.842, 6.506, 6.286], [3.584, 6.146, 12.891], [1.663, 9.53, 10.873], [9.92, 1.65, 11.353], [4.096, 6.262, 11.34], [6.087, 5.239, 15.849], [5.595, 6.935, 11.177], [2.323, 1.026, 15.919], [4.31, 9.595, 10.589], [3.022, 7.316, 10.657], [0.635, 9.372, 12.127], [10.334, 6.19, 11.584], [1.808, 2.898, 6.07], [3.081, 8.616, 6.93], [9.734, 0.874, 15.592], [2.105, 9.079, 23.566], [7.194, 0.364, 17.78], [5.605, 9.077, 23.562], [1.784, 8.037, 19.397], [0.389, 6.55, 19.471], [0.642, 9.531, 17.226], [3.856, 2.68, 23.128], [0.461, 2.931, 17.624], [2.369, 4.273, 18.036], [6.674, 0.512, 14.671], [7.359, 5.295, 18.263], [3.858, 4.149, 21.737], [7.358, 4.148, 21.746], [3.566, 4.565, 14.384], [2.114, 6.636, 23.51], [1.792, 0.263, 19.698], [0.355, 4.152, 21.749], [7.355, 2.675, 23.132], [8.821, 5.05, 16.033], [4.233, 0.54, 17.775], [9.105, 6.635, 23.517], [3.814, 7.06, 19.436], [0.25, 9.529, 19.138], [5.795, 8.467, 15.028], [9.408, 7.925, 19.241], [2.21, 5.514, 19.836], [2.109, 3.828, 23.558], [7.359, 1.423, 21.546], [5.668, 9.561, 18.272], [3.864, 6.678, 21.551], [0.348, 1.426, 21.551], [4.021, 8.421, 17.574], [5.608, 5.267, 22.034], [0.353, 9.398, 21.752], [7.358, 6.676, 21.555], [9.034, 2.756, 19.378], [3.854, 9.397, 21.745], [9.103, 3.827, 23.566], [9.095, 4.283, 18.102], [4.074, 1.816, 19.392], [3.857, 7.929, 23.138], [5.125, 7.062, 16.266], [0.355, 7.931, 23.145], [9.105, 5.268, 22.041], [4.068, 3.164, 17.73], [5.607, 1.384, 23.498], [7.356, 7.928, 23.142], [3.854, 1.423, 21.546], [9.205, 0.177, 19.883], [7.358, 9.395, 21.747], [5.607, 6.633, 23.511], [0.698, 2.157, 15.789], [0.354, 2.68, 23.136], [5.858, 2.768, 19.503], [5.606, 0.011, 22.028], [0.358, 6.678, 21.56], [9.103, 9.079, 23.57], [2.104, 0.015, 22.034], [5.603, 3.826, 23.558], [7.242, 6.892, 19.4], [5.635, 0.278, 19.937], [4.681, 2.993, 14.726], [9.217, 5.405, 19.907], [2.104, 1.388, 23.502], [9.104, 0.015, 22.035], [7.47, 1.517, 19.436], [2.108, 5.268, 22.036], [0.431, 5.454, 17.766], [9.102, 1.385, 23.509], [0.156, 3.594, 14.541], [2.33, 2.896, 19.52], [5.527, 5.688, 19.943], [2.177, 7.454, 14.084], [9.246, 7.268, 13.831], [2.58, 10.017, 17.269], [5.588, 4.39, 18.361], [4.032, 1.904, 16.207], [0.513, 2.072, 19.663], [1.137, 5.225, 11.84], [7.558, 3.32, 14.47], [6.286, 9.436, 12.59], [0.329, 5.3, 15.663], [7.862, 1.24, 16.071], [2.354, 3.427, 10.07], [10.355, 9.463, 15.328], [0.389, 7.069, 14.854], [9.135, 3.852, 13.427], [5.527, 8.189, 19.799], [4.487, 3.072, 11.314], [7.538, 3.087, 17.015], [1.261, 9.278, 13.61], [6.1, 2.158, 13.579], [8.352, 8.889, 14.355], [3.966, 5.777, 17.889], [2.261, 4.185, 15.89]]}, "structure_after_r2SCAN": {"cell_angstrom": [10.5, 10.5, 29.0], "elements": "O Si O Si O O Si Si O Si O Si O O O O Si O O O O Si Si O O O Si O O O O O Si O O O O Si O O O O Si O O Si Si Si O O O Si O O Si O O O O O O Si Si O O O O O Si Si Si Si O O O O O Hf O Hf O Hf O O O O Hf O O O Hf O O O Hf Hf O O O O O Hf O O O Hf O O O O O Hf Hf Hf Hf Hf Hf O O Hf O O O O Hf Hf O Hf O O Hf O Hf O O O O Hf Hf Hf O O O O O Mg Mg Mg Mg Mg Mg O O O Mg Mg O Mg O Mg O Mg O O Mg O O O", "tags": "110001111000001110101000011001101010100010010100000011001001111111111100121211121111221212211211111221221222122112122122212212122222111122121211111111111111111111111111", "positions_angstrom": [[3.597, 6.65, 15.135], [7.287, 3.628, 10.957], [5.775, 4.204, 5.691], [0.482, 7.724, 6.335], [7.397, 4.171, 7.701], [0.62, 2.649, 11.834], [5.701, 10.26, 11.217], [6.934, 9.465, 14.005], [6.185, 3.66, 12.09], [7.151, 4.893, 6.254], [1.87, 5.605, 8.57], [2.647, 4.184, 8.58], [4.549, 8.046, 6.592], [10.038, 4.964, 7.566], [6.862, 2.62, 9.764], [7.395, 5.102, 10.284], [6.549, 6.46, 9.912], [0.224, 9.252, 5.79], [7.69, 7.621, 9.768], [6.677, 8.81, 7.705], [5.306, 1.238, 11.73], [1.114, 0.074, 6.243], [10.056, 5.0, 5.935], [2.691, 8.866, 8.496], [0.391, 0.531, 7.611], [4.19, 4.904, 10.455], [1.774, 3.782, 11.575], [0.072, 7.45, 7.91], [1.223, 1.496, 5.462], [10.079, 5.942, 10.019], [10.583, 7.888, 11.76], [8.544, 4.627, 5.43], [2.987, 8.892, 10.095], [0.797, 4.043, 5.454], [2.984, 3.53, 12.627], [3.434, 2.932, 5.746], [6.844, 10.171, 10.023], [5.918, 7.465, 7.224], [4.088, 4.281, 7.845], [10.306, 6.548, 5.452], [6.87, 7.944, 17.369], [8.363, 1.619, 7.796], [0.286, 5.98, 8.591], [8.655, 2.792, 11.633], [2.669, 10.062, 6.296], [7.517, 4.346, 15.504], [9.507, 0.617, 8.418], [7.537, 9.067, 9.051], [5.611, 6.534, 8.516], [2.092, 7.518, 6.283], [8.942, 9.605, 8.523], [4.738, 3.371, 6.648], [10.098, 0.203, 12.023], [9.906, 1.39, 9.771], [7.131, 2.637, 8.186], [1.788, 3.089, 7.708], [9.238, 5.78, 12.614], [5.706, 2.26, 7.419], [6.842, 6.506, 6.286], [3.631, 6.148, 12.794], [1.744, 9.676, 10.819], [9.936, 1.681, 11.316], [4.095, 6.282, 11.239], [6.131, 5.267, 15.533], [5.606, 6.913, 11.148], [2.504, 1.1, 15.683], [4.374, 9.6, 10.518], [3.022, 7.376, 10.65], [0.69, 9.419, 12.032], [10.366, 6.277, 11.57], [1.808, 2.898, 6.07], [3.081, 8.616, 6.93], [9.876, 0.875, 15.339], [2.322, 9.241, 23.286], [7.381, 0.512, 17.499], [5.822, 9.238, 23.282], [1.992, 8.153, 19.12], [0.581, 6.682, 19.188], [0.844, 9.659, 16.978], [4.073, 2.841, 22.848], [0.58, 2.967, 17.404], [2.574, 4.384, 17.804], [6.84, 0.537, 14.469], [7.547, 5.435, 17.93], [4.075, 4.311, 21.457], [7.574, 4.309, 21.466], [3.798, 4.636, 14.251], [2.331, 6.798, 23.231], [2.042, 0.386, 19.461], [0.572, 4.314, 21.47], [7.572, 2.836, 22.853], [8.843, 5.33, 15.534], [4.419, 0.618, 17.516], [9.322, 6.797, 23.238], [4.013, 7.208, 19.182], [0.484, 9.67, 18.879], [5.862, 8.564, 14.868], [9.633, 8.074, 18.959], [2.4, 5.648, 19.564], [2.326, 3.989, 23.278], [7.576, 1.584, 21.267], [5.885, 9.678, 17.992], [4.08, 6.839, 21.272], [0.565, 1.588, 21.272], [4.203, 8.515, 17.365], [5.825, 5.428, 21.754], [0.57, 9.559, 21.472], [7.575, 6.837, 21.276], [9.183, 2.941, 19.184], [4.071, 9.559, 21.466], [9.32, 3.988, 23.286], [9.27, 4.383, 17.874], [4.249, 1.909, 19.12], [4.074, 8.09, 22.859], [5.231, 7.135, 16.065], [0.572, 8.092, 22.866], [9.322, 5.429, 21.762], [4.251, 3.26, 17.483], [5.824, 1.545, 23.218], [7.572, 8.089, 22.862], [4.071, 1.584, 21.266], [9.442, 0.354, 19.591], [7.574, 9.556, 21.468], [5.824, 6.795, 23.232], [0.828, 2.135, 15.596], [0.571, 2.841, 22.856], [6.045, 2.879, 19.223], [5.823, 0.173, 21.749], [0.574, 6.84, 21.28], [9.32, 9.24, 23.29], [2.321, 0.176, 21.755], [5.82, 3.987, 23.279], [7.452, 7.014, 19.114], [5.857, 0.399, 19.659], [4.839, 3.002, 14.542], [9.383, 5.572, 19.625], [2.32, 1.549, 23.223], [9.321, 0.176, 21.756], [7.656, 1.644, 19.162], [2.325, 5.43, 21.756], [0.585, 5.514, 17.512], [9.318, 1.546, 23.229], [0.251, 3.627, 14.458], [2.512, 3.007, 19.262], [5.759, 5.817, 19.673], [2.23, 7.491, 13.908], [9.095, 6.961, 14.228], [2.793, 10.059, 16.95], [5.774, 4.506, 18.134], [4.196, 1.953, 15.99], [0.679, 2.177, 19.38], [1.16, 5.272, 11.848], [7.686, 3.294, 14.283], [6.383, 9.439, 12.457], [0.578, 5.329, 15.449], [8.038, 1.379, 15.766], [2.327, 3.421, 10.067], [10.446, 9.418, 15.082], [0.477, 7.135, 14.759], [9.282, 3.905, 13.287], [5.742, 8.321, 19.536], [4.48, 3.08, 11.227], [7.802, 3.251, 16.758], [1.352, 9.329, 13.498], [6.197, 2.142, 13.4], [8.431, 8.816, 14.255], [4.181, 5.871, 17.668], [2.435, 4.292, 15.691]]}, "run_times": ["melt and quench of 2 cells with the learned potential PET-MAD, 64 runs (168 atoms): 2,048 to 5,435 s each on 4 vCPUs (AMD EPYC, Intel Xeon).", "r²SCAN relaxation, 128 runs (168 atoms): 111 to 1,016 s each on 16 vCPUs (AMD EPYC, Intel Xeon).", "HSE06 single point, 4 runs (168 atoms): 385 to 671 s each on 16 vCPUs (AMD EPYC, Intel Xeon)."]}